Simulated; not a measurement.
{"formula": "V5Mo2", "space_group": "C2/m", "property": "optical response and colour of a metal", "method": {"name": "r²SCAN", "program": "dft", "known_error": "In our tests on 21 metals, its reflectance near 633 nm missed the measured one by 4 percentage points in the median, but by 19 to 28 in copper, TiN and AuAl₂, and in an earlier test by 38 in VN."}, "notes": ["The spectrum is that of independent particles, without local fields or spin–orbit coupling. The free electrons' damping isn't calculated, but taken as 0.1 eV. The transitions between bands are smeared by 0.1 eV, and their lifetimes, which would smooth peaks and dips, are left out.", "A reflectance is a flat surface's at normal incidence, and the colour is that of its mirror reflection in daylight. They and ε are means over polarisations. The film is free-standing and has that mean ε, and the sunlight is AM1.5G. The sphere is far smaller than the wavelength, and a value for a range is a mean over photon energy. The dip is the lowest clear local minimum from 390 to 750 nm, and its place is only rough.", "The lowest plasmon is taken as the first energy at which ε₁ rises through zero with an ε₂ under 2, or under 5 if that zero is sharp. The strongest peak of energy loss can lie far higher. Over 8 eV ε₁ often grazes zero, so the plasmon can be many eV wide, and another zero could have counted. Its energy hasn't been tested against measurement."], "values": {"unscreened_plasma_energy_of_free_electrons_eV": 5.07, "least_unscreened_plasma_energy_over_polarisations_eV": 4.99, "polarisation_of_plasmon_and_onset": "none, as they are those of the mean ε", "lowest_plasmon_eV": 10.92, "interband_onset_eV": null, "reflectance_percent": {"450 nm": 55, "550 nm": 60, "633 nm": 60, "650 nm": 61}, "permittivity_at_633_nm": {"ε1": -1.6, "ε2": 29}, "dip_in_reflectance": {"wavelength_nm": 420, "reflectance_percent": 54}, "interband_ε2": {"0.5 eV": 147, "0.75 eV": 61, "1 eV": 38, "1.25 eV": 30, "1.5 eV": 29, "2 eV": 28, "3 eV": 22, "5 eV": 12}, "plasmonic_quality_−ε1/ε2_at_633_nm": 0.05, "colour_CIELAB": {"L*": 81, "a*": 0, "b*": 4, "C*": 4}, "sunlight_absorbed_by_an_opaque_piece_percent": 34, "daylight_through_a_10_nm_film_percent": 16, "width_of_hyperbolic_range_eV": 0.0, "absorption_of_a_small_sphere_in_water_um2_per_um3": {"400 to 700 nm": 10, "700 to 1350 nm": 4.1}, "mean_interband_ε2_from_800_to_2500_nm": 51}, "structure": {"cell": {"a": 9.118, "b": 4.199, "c": 5.126, "beta": 97.94}, "sites": [["V", "2a", 0, 0, 0], ["V", "4i", 0.1474, 0, 0.5698], ["V", "4i", 0.289, 0, 0.1352], ["Mo", "4i", 0.4273, 0, 0.7111]], "relaxed_in": "r²SCAN", "starting_structure": "a guess, made by putting other elements into another crystal's structure, and relaxing or resizing it with learned potentials"}, "ground_state": {"method": "r²SCAN", "program": "dft", "energy_above_hull_meV_per_atom": 4, "magnetic_order": "none"}, "notes_on_the_results": {"notes": ["The free electrons' plasma energy is 5.07 eV (5.2 at 33° from c, 5.0 along b and 5.0 at 25° from a). The mean ε₁ first rises through zero at 2.70 eV, but with an ε₂ of 22 that is too damped to count as a plasmon. The lowest zero that is sharp, or has little loss, is the plasmon at 10.92 eV.", "Up to 8 eV, the mean ε₂ of the transitions between bands has local peaks of 29 at 3.7 eV and 4.8 at 7.5 eV. It is already over 1 at 0.3 eV, the lowest energy that is looked at, so no onset is given. A clear window, in which it stays under 1 just above the plasmon, is looked for only where the plasmon lies under 5 eV.", "The absorption of a small sphere of it in water has no strong, clear peak between 0.5 and 5 eV, but rises to 27 μm² per μm³ by 5 eV. The sphere's plasmon needs ε₁ near −3.5 and a small ε₂.", "From 2.47 eV to 2.85 eV, ε₁ is negative for one polarisation and positive for another, and that is the widest of several such stretches. But to count as hyperbolic it has to be larger in size than ε₂ in both, and no such range is 0.05 eV wide. Within that stretch it comes nearest at 2.64 eV, where ε is −1.8 + 24i at 46° from c and 1.6 + 21i at 38° from a."]}, "run_times": {"this_property": ["r²SCAN single point with independent-particle optics (7 atoms, 672 k-points, 66 empty bands): 15 min on 4 vCPUs (AMD EPYC)."]}}